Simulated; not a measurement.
{"formula": "HfTi2Pd4As4", "space_group": "Pm", "property": "plasma frequency and Fermi velocity", "method": {"name": "r²SCAN", "program": "The DFT code and BoltzTraP2 26.3.1", "known_error": "In our tests on 28 metals, its plasma frequencies missed the measured ones by 13% in the median and were mostly too high, most of all in the magnets Fe and FeSn, at 1.7 and 2.6 times the measured."}, "notes": ["BoltzTraP2 interpolated the bands from 774 irreducible k-points. The sums over the Fermi surface are at 300 K, without spin–orbit coupling. The plasma frequency is Drude's, unscreened. All electrons are taken to have one mean free path λ, which isn't calculated. Correlations that make electrons heavier are left out."], "caution": "Some of these results are doubtful; see the notes after them.", "structure": {"cell": {"a": 6.491, "b": 3.841, "c": 7.583, "beta": 90.75}, "sites": [["Hf", "1a", 0, 0, 0], ["Ti", "1a", 0.4943, 0, 0.1326], ["Ti", "1b", 0.5772, 0.5, 0.506], ["Pd", "1a", 0.4081, 0, 0.7551], ["Pd", "1a", 0.8972, 0, 0.3785], ["Pd", "1b", 0.1885, 0.5, 0.2594], ["Pd", "1b", 0.6798, 0.5, 0.8796], ["As", "1a", 0.3098, 0, 0.4403], ["As", "1a", 0.812, 0, 0.6899], ["As", "1b", 0.2784, 0.5, 0.9382], ["As", "1b", 0.7697, 0.5, 0.1984]], "relaxed_in": "r²SCAN", "starting_structure": "a calculated one from the Open Quantum Materials Database"}, "values": {"plasma_frequency_eV": 1.05, "rms_fermi_velocity_1e5_m_per_s": 2.14, "resistivity_times_mean_free_path_1e-16_ohm_m2": 103, "lowest_plasma_frequency_eV": 0.85, "highest_plasma_frequency_eV": 1.24, "resistivity_times_mean_free_path_along_best_axis_1e-16_ohm_m2": 80.9, "resistivity_times_mean_free_path_along_worst_axis_1e-16_ohm_m2": 167}, "ground_state": {"method": "r²SCAN", "program": "dft", "energy_above_hull_meV_per_atom": 35, "magnetic_order": "none"}, "notes_on_the_results": {"notes": ["The plasma frequency is 1.24 eV at 23° from [101], 1.04 along b and 0.85 at 14° from [10−1], with a root mean square of 1.05. On their own k-mesh, these sums have 0.16 states per eV and atom at the Fermi level.", "The resistivity times λ is 80.9 × 10⁻¹⁶ Ω m² at 23° from [101], 92.2 along b and 167 at 15° from [10−1], with a harmonic mean of 103.", "In this method it has few carriers, whose number rests on a slight overlap of the bands, so these figures are only rough."]}, "run_times": {"this_property": ["r²SCAN single point with band energies, 5 runs (11 atoms, 240 k-points): from 21 s (bands at 110 k-points) to 50 s (bands at 774 k-points) on 16 vCPUs (AMD EPYC), summing to 3.1 min.", "BoltzTraP2, band interpolation and Boltzmann transport, 3 runs (11 atoms, 4 bands): from 2 s (110 irreducible k-points) to 3 s (774 irreducible k-points) on 4 vCPUs (Intel Xeon), summing to 7 s.", "Together these used 50 vCPU-minutes."]}}